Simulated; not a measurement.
{"formula": "CaMg7Cu5", "space_group": "Imm2", "property": "plasma frequency and Fermi velocity", "method": {"name": "r²SCAN", "program": "The DFT code and BoltzTraP2 26.3.1", "known_error": "In our tests on 28 metals, its plasma frequencies missed the measured ones by 13% in the median and were mostly too high, most of all in the magnets Fe and FeSn, at 1.7 and 2.6 times the measured."}, "notes": ["BoltzTraP2 interpolated the bands from 7480 irreducible k-points. The sums over the Fermi surface are at 300 K, without spin–orbit coupling. The plasma frequency is Drude's, unscreened. All electrons are taken to have one mean free path λ, which isn't calculated. Correlations that make electrons heavier are left out."], "structure": {"cell": {"a": 5.286, "b": 9.313, "c": 9.364}, "sites": [["Ca", "2a", 0, 0, 0], ["Mg", "2a", 0, 0, 0.3271], ["Mg", "2a", 0, 0, 0.6455], ["Mg", "2b", 0, 0.5, 0.2569], ["Mg", "4d", 0, 0.2951, 0.491], ["Mg", "4d", 0, 0.3449, 0.9701], ["Cu", "2b", 0, 0.5, 0.7093], ["Cu", "8e", 0.2478, 0.2441, 0.2322]], "relaxed_in": "r²SCAN", "starting_structure": "a calculated one from the Alexandria database"}, "values": {"plasma_frequency_eV": 5.08, "rms_fermi_velocity_1e5_m_per_s": 6.51, "resistivity_times_mean_free_path_1e-16_ohm_m2": 13.6, "lowest_plasma_frequency_eV": 4.95, "highest_plasma_frequency_eV": 5.15, "resistivity_times_mean_free_path_along_best_axis_1e-16_ohm_m2": 13.4, "resistivity_times_mean_free_path_along_worst_axis_1e-16_ohm_m2": 13.9}, "ground_state": {"method": "r²SCAN", "program": "dft", "energy_above_hull_meV_per_atom": 50, "magnetic_order": "none"}, "notes_on_the_results": {"notes": ["The plasma frequency is 5.15 eV along c, 5.15 along b and 4.95 along a, with a root mean square of 5.08. On their own k-mesh, these sums have 0.41 states per eV and atom at the Fermi level.", "The resistivity times λ is 13.4 × 10⁻¹⁶ Ω m² along c, 13.6 along a and 13.9 along b, with a harmonic mean of 13.6."]}, "run_times": {"this_property": ["r²SCAN single point with band energies, 21 runs (13 atoms, 180 k-points): from 15 s (bands at 59 k-points) to 68 s (bands at 935 k-points) on 16 vCPUs (AMD EPYC), summing to 16 min.", "BoltzTraP2, band interpolation and Boltzmann transport, 5 runs (13 atoms, 9 bands): from 9 s (176 irreducible k-points) to 68 s (2,702 irreducible k-points) on 4 vCPUs (AMD EPYC), summing to 2.1 min.", "BoltzTraP2, band interpolation and Boltzmann transport (13 atoms, 9 bands, 7,480 irreducible k-points): 2.9 min on 32 vCPUs (AMD EPYC).", "Together these used 6.0 vCPU-hours."]}}